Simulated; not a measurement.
{"formula": "Ba2Sr6RhPt", "space_group": "Fm-3m", "property": "magnetic ground state among collinear orders", "method": {"name": "r²SCAN", "program": "dft", "known_error": "On metals with no moment on V to Ni or in an f shell in our tests, it told rightly whether a magnet has a net moment or is an antiferromagnet in 4 of 7, gave moments to 7 of 18 that have no magnetic order, and made weak magnets' moments several times too large. Its competing phases and elements may have used any of our builds. Put on one zero, their energies agreed within 0.13 meV per atom in nine of ten, but about one magnetic run in fifty ended in another state."}, "notes": ["The moments are spins alone, and a site's is that within a sphere whose radius is about 0.4 of its atom's shortest bond.", "The values with spin–orbit coupling rest on a further run, with no atom moved and the spins started along c. All the others leave it out."], "caution": "Some of these results are doubtful; see the notes after them.", "structure": {"cell": {"a": 12.152}, "sites": [["Ba", "8c", 0.25, 0.25, 0.25], ["Sr", "24e", 0.2483, 0, 0], ["Rh", "4a", 0, 0, 0], ["Pt", "4b", 0.5, 0.5, 0.5]], "relaxed_in": "r²SCAN", "starting_structure": "a calculated one from the Alexandria database"}, "values": {"magnetic_order": "ferromagnetic", "kind_of_order_is_decided_in_this_method": true, "net_moment_μB_per_formula_unit": 1.6, "magnetisation_T": 0.041, "site_moments_μB": {"Ba": 0.18, "Rh": 0.2, "Pt": 0.06}, "spin_polarisation_at_fermi_level_percent": -51, "with_spin_orbit": {"net_spin_moment_μB_per_formula_unit": 1.15}, "without_it_on_the_same_k_points": {"net_spin_moment_μB_per_formula_unit": 1.07}, "list_of_orders": [{"order": "no moments", "energy_meV_per_magnetic_atom": -0.2}, {"order": "parallel spins", "energy_meV_per_magnetic_atom": 0}]}, "ground_state": {"method": "r²SCAN", "program": "dft", "energy_above_hull_meV_per_atom": 51}, "notes_on_the_results": {"notes": ["By their coarse meshes of k-points, the list's energies can be several meV off.", "The polarisation is averaged over about 0.1 eV, and is negative since it favours the minority spin.", "DFT often gives a metal weak moments that the real one lacks, so this one's may not be real.", "This is the lowest state found from four collinear starts. The list's distances and energies, per Rh, are from rougher runs with fewer k-points, on the structure relaxed from parallel spins. With the two compared states relaxed and with the full k-points, the best other state lies 38 meV per Rh higher. Most of the moment lies outside the spheres of the atoms that count as magnetic, so these energies aren't couplings between those atoms' spins.", "Its states at the Fermi level have no value with spin–orbit coupling, since the ground state and the further runs with it and without it don't all have the same net moment, which may or may not be the coupling's doing."]}}